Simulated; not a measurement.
{"formula": "BaSnS3", "space_group": "Pnma", "property": "point defect", "of": {"defect": "Ho on Ba's site"}, "method": {"name": "HSE06 supercell at one k-point, with the atoms held where r²SCAN+rVV10 left them after a search in PBEsol, and corrected for its size, with the 4f electrons of Ho held in the core, as many as Ho³⁺ has", "program": "VASP 6.6.1, with our DFT code for the band gap and the permittivities, and pydefect 0.10.1 for the correction", "known_error": "This sort of defect wasn't checked systematically, but donors' levels deeper than 0.1 eV were 0.3 eV from measured ones on average, and anion vacancies' 0.5 eV; any level at which the 4f shell of Ho gains or loses an electron is missing, and so is any charge that needs one."}, "notes": ["Charges from +1 to −1 were calculated, in a supercell of 80 atoms whose images lie 11.6 Å apart. There, at one mean-value k-point, away from Γ, VASP relaxed ten defect structures with PBEsol, and then, with r²SCAN+rVV10, the best at each charge that the defect held. A relaxation stops, often at its first step in the second functional, once it is predicted to gain under 4 meV more in the first or 8 meV in the second, and that gain is counted. One that runs out of steps may have up to 50 meV left. The size correction (after Kumagai and Oba) uses a static permittivity of 12 to 20 by axis.", "Only the nearest neighbours are listed, so longer bonds may be left out.", "A shallow level's depth isn't the hybrid's own, since the model takes its mass and permittivity from the study in r²SCAN.", "The remaining notes are on the crystal's structure and ground state.", "The gap in r²SCAN+rVV10 is typically 20 to 30% too narrow, by our tests."], "caution": "Some of these results are doubtful; see the notes after them.", "values": {"host_band_gap_eV": 1.69, "stable_charges": [1, 0], "further_charges_may_be_stable": true, "transition_levels": [{"charges": "+1/0", "above_valence_band_eV": 1.65, "below_conduction_band_eV": 0.04, "kind": "shallow donor"}]}, "structure": {"cell": {"a": 8.533, "b": 3.933, "c": 14.56}, "sites": [["Ba", "4c", 0.0775, 0.25, 0.174], ["Sn", "4c", 0.3322, 0.25, 0.9427], ["S", "4c", 0.21, 0.25, 0.7903], ["S", "4c", 0.3387, 0.25, 0.5025], ["S", "4c", 0.4719, 0.25, 0.1011]], "relaxed_in": "r²SCAN+rVV10", "starting_structure": "a calculated one from the Materials Project"}, "ground_state": {"method": "r²SCAN+rVV10", "program": "our DFT code", "energy_above_hull_meV_per_atom": 0, "magnetic_order": "none"}, "notes_on_the_results": {"notes": ["VASP then ran HSE06 on two of the defect's structures and on the perfect cell, with the atoms held. Those are the states that were stable in r²SCAN or might become so, and the hybrid hasn't tested any other charge. The valence-band top is the perfect cell's highest level, moved by r²SCAN's step from its k-point to the true top, and the gap of 1.7 eV is HSE06's by our DFT code. These values leave out spin–orbit coupling, which hardly changes the ground state's gap.", "As the Fermi level rises through the gap, the defect's charge goes from +1 to 0. (+1/0) is shallow: no deeper state of its electron was found, and a hydrogen-like model with a calculated band mass of 0.7 free-electron masses binds it by roughly 0.04 eV. No negative state was found to be stable in the gap (but no starting structure put a second electron into the first one's distortion).", "Counting from the valence-band top, the study from r²SCAN+rVV10's energies, in the same gap, has (+1/0) at 1.56 eV. That study's energy at a charge of 0 isn't plain r²SCAN's, whose self-interaction tends to spread a carrier. The trapped electron's energy is taken from its orbital, as calculated in the same structure without that carrier. Not all of that study's levels are settled.", "At a charge of +1, it has 8 S at 2.79 to 3.22 Å, where Ba had 9 S at 3.17 to 3.53 Å (of which 1 S is now 3.79 Å away).", "The 4f electrons of Ho are held in the core, so any band edge, level or trapping that they would bring is left out. At a charge of −1 the extra electrons spread widely from each of the search's usual starting structures that settled in PBEsol, whose conduction band lies too low. So four distorted starting structures were relaxed again at a k-point where that band lies 0.10 eV higher. None gave a settled structure with those electrons localised in the gap. A DX centre isn't ruled out."]}, "run_times": {"this_property": ["Our DFT code, r²SCAN single point, 2 runs (20 atoms): 16 s (20 k-points) and 21 s (84 k-points) on 4 vCPUs (AMD EPYC).", "Our DFT code, r²SCAN single point with band energies, 2 runs (20 atoms, 20 k-points): 7 s (bands at 25 k-points) and 12 s (bands at 46 k-points) on 16 vCPUs (AMD EPYC).", "Our DFT code, r²SCAN single point with band energies (20 atoms, 20 k-points, bands at 7 k-points): 9 s on 4 vCPUs (AMD EPYC).", "Our DFT code, HSE06 single point with band energies (20 atoms, 32 k-points, bands at 4 k-points): 2.7 min on 32 vCPUs (AMD EPYC).", "Our DFT code, r²SCAN single point with band energies (20 atoms, 42 k-points, bands at 4 k-points): 19 s on 4 vCPUs (AMD EPYC).", "Our DFT code, r²SCAN DFPT Γ-point phonons, permittivity and Born charges with their ground state (20 atoms, 48 k-points, further k-points of its own for the field's response): 87 s on 16 vCPUs (AMD EPYC).", "pydefect, finite-size charge corrections, 17 runs: 2 to 5 s each on 4 vCPUs, summing to 46 s.", "Its runs, timed or not, include those on the perfect crystal, and the semilocal search for the defect's structures."]}}